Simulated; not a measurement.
{"formula": "Li2CaNpF8", "space_group": "C2", "property": "orbital make-up of the electronic states", "method": {"name": "r²SCAN+U (U = 1 eV on Np), with Löwdin's projections of the states", "program": "dft", "known_error": "We haven't tested it with a U on an f shell, and without a U another choice of orbitals often changes a share by 10 to 60% of itself, and typically moves a centre by 0.1 eV, or by 0.3 for an early metal's d and 0.7 for a metal's p."}, "notes": ["The DFT code projects the states on free atoms' orbitals, made orthogonal by Löwdin's method, and our own script averages over energy, so counts and shares are approximate.", "A shell's centre is the mean energy of the middle 80% of its filled states, over all its element's atoms, and its marks are the means around their 10% and 90% points. Its count includes its share of the bonds, so a formally empty shell has one too.", "What a shell has below the lowest energy that is counted, as in the 2s bands of N, O and F, is left out, so its count can be short.", "Energies are from the valence-band top, and states are counted down to −12 eV. A shell may have gaps between its marks, so its centre is a mean and needn't be a level. Weight in a distant band can pull a mark far out, and the centre too.", "The U lowers the filled states of the shell that it acts on and raises the empty ones, so these figures depend on its size.", "In reality the 5f states of Np are much changed by spin–orbit coupling and by correlation, which are left out, so their figures are only a rough guide.", "The shares of the highest filled and the lowest empty state are means over any states that are degenerate with them. Those within 0.3 eV can differ, since a flatter band nearby can outweigh that state.", "The rest of the states lies in shells that aren't named, such as most elements' outer s, or in no orbital, as between the atoms. Most metals' empty p shells aren't projected on, so their neighbours' counts and shares take in part of that weight.", "The empty d shell of Ca is projected on for the shares, and not for the counts.", "The d shells of Ca and Np are wide enough to take in part of the neighbours' states, so their weight in the filled states can be too high.", "The remaining notes are on the crystal's structure and ground state.", "The ground state's moments on neptunium are the spins alone, without the orbital moments that spin–orbit coupling brings. The real moments on neptunium, and their order, may be quite different, or they may vanish.", "With spin–orbit coupling a gap in r²SCAN+U is usually too narrow, so it needn't be nearer the real one than the gap without.", "r²SCAN+U can choose the wrong magnetic order, or give one to a crystal that really has none."], "caution": "The crystal's structure or ground state is in some doubt; see the notes after the results.", "values": {"filled_shells": {"Np 6d": {"electrons_per_atom": 1.2, "centre_eV": -4.42, "lower_mark_eV": -4.8, "upper_mark_eV": -3.5}, "Np 5f": {"electrons_per_atom": 3.5, "centre_eV": -0.77, "lower_mark_eV": -3.7, "upper_mark_eV": 0.0}, "F 2p": {"electrons_per_atom": 5.6, "centre_eV": -3.33, "lower_mark_eV": -4.6, "upper_mark_eV": -2.4}}, "shares_within_0.3_eV_of_the_valence_band_top_percent": {"Np 5f": 86, "F 2p": 12, "the rest": 1}, "shares_within_0.3_eV_of_the_conduction_band_bottom_percent": {"Np 5f": 91, "F 2p": 6, "Np 6d": 1, "the rest": 1}, "shares_of_the_highest_filled_state_percent": {"Np 5f": 84, "F 2p": 15, "the rest": 1}, "shares_of_the_lowest_empty_state_percent": {"Np 5f": 93, "F 2p": 5, "Np 6d": 1, "the rest": 1}, "other_spins_edge_below_the_valence_band_top_eV": 2.08, "other_spins_edge_above_the_conduction_band_bottom_eV": 0.9, "top_and_bottom_have_opposite_spins": false}, "structure": {"cell": {"a": 7.287, "b": 10.956, "c": 5.158, "beta": 134.06}, "sites": [["Li", "2a", 0, 0, 0], ["Li", "2b", 0, 0.2338, 0.5], ["Ca", "2a", 0, 0.4923, 0], ["Np", "2b", 0, 0.7459, 0.5], ["F", "4c", 0.153, 0.9067, 0.8794], ["F", "4c", 0.1616, 0.3189, 0.3847], ["F", "4c", 0.2236, 0.5785, 0.5612], ["F", "4c", 0.2242, 0.6609, 0.0515]], "relaxed_in": "r²SCAN+U (U = 1 eV on Np)", "starting_structure": "a calculated one from the Alexandria database"}, "ground_state": {"method": "r²SCAN+U", "program": "dft", "energy_above_hull_meV_per_atom": 0, "magnetic_order": "ferromagnetic", "kind_of_order_is_decided_in_this_method": false}, "notes_on_the_results": {"notes": ["The remaining notes are on the crystal's structure and ground state.", "The magnetic order is undecided, since the lowest states are too close to rank with confidence.", "The electrons with a U may settle in several states, and this is the lowest that a search found in this cell. An order of f orbitals can distort a crystal far more here than it really does."]}, "run_times": {"this_property": ["r²SCAN+U single point with density of states, 2 runs (12 atoms, 6×6×6 k-mesh, 12×12×12 k-mesh for the density of states, spin-polarised): 69 s to 2.0 min each on 16 vCPUs.", "Of these, the runs added for the analysis of the shells (methods run: r²SCAN+U) used 32 vCPU-minutes.", "Of these, the runs added for the analysis of the band edges (methods run: r²SCAN+U) used 18 vCPU-minutes.", "A calculation may also rest on runs that weren't added for it."]}}